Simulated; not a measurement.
{"formula": "Cu2MgSiTeSe3", "space_group": "Cm", "property": "piezoelectric response", "method": {"name": "r²SCAN, from the Berry phases and stresses of strained cells, the Born charges and the vibrations at Γ, at 0 K", "program": "dft", "known_error": "In our tests of r²SCAN on three crystals like wurtzite, d₃₃ was 2 to 20% from the measured one, and a soft crystal's coefficients, or those whose electrons' and atoms' parts largely cancel, can be much further off."}, "notes": ["The coefficients are the independent ones of one domain, in Voigt's notation, with x along a and y in the plane of a and b. e is for a held strain, and d for a free crystal.", "The values leave out spin–orbit coupling.", "The remaining notes are on the crystal's structure and ground state.", "r²SCAN puts Cu's and Ag's filled d levels too high, so such a compound's gap is typically 0.6 to 1.1 eV too narrow, and can close."], "caution": "Some of these results are doubtful; see the notes after them.", "structure": {"cell": {"a": 8.221, "b": 8.182, "c": 6.846, "beta": 125.95}, "sites": [["Cu", "4b", 0, 0.2374, 0], ["Mg", "2a", 0.4959, 0, 0.4671], ["Si", "2a", 0.9797, 0, 0.4823], ["Te", "2a", 0.3571, 0, 0.7535], ["Se", "2a", 0.885, 0, 0.7397], ["Se", "4b", 0.3611, 0.2746, 0.2292]], "relaxed_in": "r²SCAN", "starting_structure": "a calculated one from the Open Quantum Materials Database"}, "values": {"largest_longitudinal_e_C_per_m2": 0.19, "largest_longitudinal_d_pC_per_N": 3.5, "largest_shear_d_pC_per_N": 5.1, "size_of_hydrostatic_d_pC_per_N": 0.6, "largest_longitudinal_g_mV_m_per_N": 39.0, "largest_thickness_coupling_k2_percent": 0.4, "largest_shear_thickness_coupling_k2_percent": 0.6, "largest_clamped_film_e31f_C_per_m2": 0.21, "largest_harvesting_figure_GPa": 0.5, "e_C_per_m2": {"e11": -0.02, "e12": -0.01, "e13": -0.05, "e15": 0.11, "e24": -0.04, "e26": -0.03, "e31": 0.08, "e32": -0.15, "e33": 0.08, "e35": -0.04}, "d_pC_per_N": {"d11": 0.1, "d12": 0.4, "d13": -1.0, "d15": 3.2, "d24": -1.3, "d26": -1.7, "d31": 0.5, "d32": -3.0, "d33": 2.8, "d35": -1.4}, "elastic_constants_GPa": {"C11": 103, "C12": 35.3, "C13": 49.2, "C22": 106, "C23": 52.3, "C33": 77.9, "C44": 34.5, "C55": 34.5, "C66": 15.9, "C15": 1.3, "C25": -0.4, "C35": 1.2, "C46": -0.7}}, "ground_state": {"method": "r²SCAN", "program": "dft", "energy_above_hull_meV_per_atom": 49, "magnetic_order": "none"}, "notes_on_the_results": {"notes": ["The longitudinal e is largest in size along (x, y, z) = (−0.70, 0.00, 0.71), at +0.19 C/m². Of that, −0.54 comes from the electrons with the atoms held, and +0.73 from the atoms' shifts.", "A plate's most nearly longitudinal thickness vibration has a coupling k² of up to 0.4%, with the plate's normal along (x, y, z) = (−0.65, 0.00, 0.76). Along it, the static permittivity with the cell held is 10.0, and the stiffness against stretching is 100 GPa. A shear thickness vibration's k² is up to 0.6%, with the normal along (x, y, z) = (0.02, 0.55, 0.84). Its motion is along (x, y, z) = (0.16, 0.73, −0.66), with an e of 0.10 C/m² in size and a stiffness at zero field of 20.1 GPa. The static permittivity along that normal is 9.9.", "In a film that its substrate holds in the plane, the transverse coefficient e₃₁,f, which is the charge on its faces for a stretch in the plane, is up to 0.21 C/m² in size, with the film's normal along (x, y, z) = (−0.13, 0.00, 0.99). With that normal, e₃₁,f is −0.21 C/m² for a stretch along (x, y, z) = (0.00, 1.00, 0.00), against +0.02 for one across that. Of the −0.21, +0.44 comes from the electrons with the atoms held, and −0.65 from the atoms' shifts. The harvesting figure e₃₁,f²/ε is up to 0.5 GPa, with the normal along (x, y, z) = (−0.12, 0.00, 0.99), where the film's relative permittivity is 10.0.", "In size, the largest longitudinal d is 3.5 pC/N, along (x, y, z) = (−0.47, 0.00, 0.88). The largest voltage coefficient g of a plate with electrodes on its faces, which is d over the free crystal's permittivity, both along its normal, is 39.0 mV m/N, along (x, y, z) = (−0.47, 0.00, 0.88). The largest shear coefficient of any cut is 5.1 pC/N in size, with the field along (x, y, z) = (−0.20, 0.57, 0.80), and the shear in a plane that contains the field. The hydrostatic coefficient, which is the polarisation that an equal pressure on all sides gives, is 0.6 pC/N in size.", "The electrons' and the atoms' parts largely cancel, so e and the figures that follow from it are rough."]}, "run_times": {"this_property": ["r²SCAN DFPT Γ-point phonons, permittivity and Born charges with their ground state (8 atoms, 128 k-points, 432-point k-mesh for the density and further k-points of its own for the field's response): 2.3 min on 16 vCPUs (AMD EPYC).", "r²SCAN single point with Berry-phase polarisation, 9 runs (8 atoms, 180 k-points): 61 s to 1.9 min each on 4 vCPUs (AMD EPYC), summing to 13 min.", "Together these used 89 vCPU-minutes."]}}